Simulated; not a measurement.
{"formula": "Mg2PtSi", "space_group": "P6_3/mmc", "property": "Bader charges", "method": {"name": "r²SCAN, with Bader's analysis of the density", "program": "our DFT code", "known_error": "In our tests on over 100 crystals, our DFT code's and VASP's mean charges of an element differed by 0.01 e in the median, and by about 0.3 e at most, in perchlorates, where our DFT code's match a calculation with all the electrons."}, "notes": ["A Bader charge is not an oxidation state: in a salt it's usually smaller, and in an alloy it also counts how the atoms share the space.", "Our own script averages the atoms' charges, and gives any maximum of the density on a bond between two like atoms of a non-metal or metalloid to those atoms.", "Electrons between the atoms, as in an electride, count as an atom's unless the density has a maximum there.", "The values leave out spin–orbit coupling."], "values": {"mean_charges_e": {"Mg": 1.58, "Pt": -3.12, "Si": -0.03}, "mean_basin_volumes_Å3": {"Mg": 6.1, "Pt": 35.7, "Si": 19.5}}, "structure": {"cell": {"a": 4.276, "c": 8.515}, "sites": [["Mg", "4f", "1/3", "2/3", 0.5851], ["Pt", "2c", "1/3", "2/3", 0.25], ["Si", "2b", 0, 0, 0.25]], "relaxed_in": "r²SCAN", "starting_structure": "a measured one from the Crystallography Open Database"}, "ground_state": {"method": "r²SCAN", "program": "our DFT code", "energy_above_hull_meV_per_atom": 0, "magnetic_order": "none"}, "run_times": {"this_property": ["Our DFT code, r²SCAN single point with Bader charges (8 atoms, 864 k-points): 9 s on 4 vCPUs (AMD EPYC)."]}}